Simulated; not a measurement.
{"property": "charge levels of a point defect", "host": "bulk 2H-WSe₂", "formula": "WSe2", "space_group": "P6_3/mmc", "defect": "Ti on a site of W", "symbol": "Ti_W", "method": "The defects' values and the gaps are calculated by DFT, and not measured. The main ones are the hybrid HSE06's, with r²SCAN's beside them where those were obtained. The program is the DFT code, a plane-wave PAW code, at 420 eV, with one mean-value k-point in each supercell. In every functional the cell is held at the measured lattice, and the host's sites and the distances between them are r²SCAN's. At each charge r²SCAN relaxed many starts in the small cell (sites, bonds made or broken, spins and random moves), and the best of those in the main cell. HSE06 then relaxed the best few at the charges that might be stable, with further starts where a carrier might settle on one atom. Charged cells have Kumagai and Oba's correction (Phys. Rev. B 89, 195205), by our own code, with the static permittivity. Band edges are the perfect crystal's in the same functional, a hybrid's from a coarse mesh plus r²SCAN's change to a fine one, and they aren't shifted to the measured gap. As a check of the size, r²SCAN's lowest structures were relaxed again in the large cell. There is no spin–orbit coupling, dispersion term or vibrational energy. Each run's spin is collinear and fixed. Open shells with no net spin were tried only on dangling bonds in a covalent crystal, or where some moments had turned over by themselves. Holes on separate anions were mostly tried only with parallel spins, so their net spin is undecided.", "known_error": "Against 60 measured levels of pairs, most of them in Si and none a deep one in an oxide, this method's HSE06 missed by 0.09 eV on average and by at most 0.42, so close levels or spins may be in the wrong order, and 14 of the 60 came out metastable or at or beyond a band's edge. Against 18 measured binding energies HSE06 missed by 0.21 eV on average and by at most 0.74, nearly always binding too strongly. Other functionals' values weren't checked against measurements. Levels in wide-gap oxides and nitrides are probably less sure, since they move with the share of exact exchange. The large cell moved about 95% of r²SCAN's levels and bindings by 0.09 eV or less, though it tends to move a layered host's further. Searching 61 defects again, with three times the random moves, found a lower state in HSE06 for 5 of them, by 0.2 to 0.5 eV, and at 7 of 183 stable charges.", "definitions": "Each charge has the lowest sites, shape and spin that were found for it, so a level may join states on unlike sites. Levels are thermodynamic. Stable charges, structures and unlabelled values are HSE06's. A level at or just beyond an edge is of a localised state, and may lie inside the real gap, above all where HSE06's is too narrow. Another functional's values are for the same charges, from its own valence band, and may lie outside its own gap. They're left out where no such state was obtained in it, or its lowest isn't counted. A state isn't counted if a carrier has over 30% of its weight spread on the far half of the atoms, so shallow, hydrogen-like levels are missing, and such a donor or acceptor shows as charged across the gap. Nor is one in which the host breaks down at an extreme charge, by joining its anions with more holes than the parts bring or by further atoms leaving their sites, though most that have a milder charge's shape do count, as do most pairs with v_O at +2. Such states weren't searched in full. A state's energy is its cell's less the perfect cell's, with its electrons exchanged at the valence band's top and no reservoir for its atoms. Its nearest atoms are in Å from its middle. An atom's moment is the spin in its share of the cell, which can be a neighbour's dangling bond's. A small v is a vacancy.", "notes_with_values_in_HSE06_unless_they_name_another_method": ["Some of these results are doubtful; see the notes after them."], "band_gap_eV": {"HSE06": 1.45, "r2SCAN": 1.1}, "stable_charges_in_HSE06": [0, -1, -2], "charge_transition_levels": [{"transition": "(0/-1)", "above_valence_band_eV": {"HSE06": 0.18, "r2SCAN": 0.12, "r2SCAN_in_the_large_cell": 0.11}, "below_conduction_band_in_HSE06_eV": 1.27}, {"transition": "(-1/-2)", "above_valence_band_eV": {"HSE06": 0.65, "r2SCAN": 0.51, "r2SCAN_in_the_large_cell": 0.46}, "below_conduction_band_in_HSE06_eV": 0.8}], "states": [{"method": "HSE06", "charge": 0, "stable_for_fermi_levels_eV": [0.0, 0.18], "net_spin_μB": 0, "structure": "One Ti lies on a 6-fold site of W, with 6 Se at 2.52 Å.", "energy_eV": {"HSE06": 7886.06}, "of_which_Kumagai_Oba_correction_eV": 0, "nearest_atoms": ["Ti 0.00 0.00 0.00", "Se -1.66 0.96 1.63", "Se -1.66 0.96 -1.63", "Se 0.00 -1.93 -1.63", "Se 0.00 -1.93 1.63", "Se 1.67 0.96 1.63", "Se 1.67 0.96 -1.62", "W -1.67 2.87 0.00", "W -3.32 0.01 0.00", "W -1.65 -2.89 0.00", "W 1.68 2.87 0.00", "W 1.65 -2.89 0.00", "W 3.33 0.01 0.00"], "next_state_found": {"method": "HSE06", "higher_by_eV": {"HSE06": 0.02}, "net_spin_μB": 2, "structure": "One Ti lies on a 6-fold site of W, with 6 Se at 2.51 to 2.54 Å. Its largest moments, in μB, are 0.35 on Ti, 0.33 on W, 0.33 on W, 0.27 on W and 0.26 on W."}}, {"method": "HSE06", "charge": -1, "stable_for_fermi_levels_eV": [0.18, 0.65], "net_spin_μB": 1, "structure": "One Ti lies on a 6-fold site of W, with 6 Se at 2.50 to 2.53 Å. Its largest moments, in μB, are 0.23 on W, 0.23 on W and 0.17 on Ti.", "energy_eV": {"HSE06": 7886.243}, "of_which_Kumagai_Oba_correction_eV": 0.196, "nearest_atoms": ["Ti 0.00 0.00 0.00", "Se -1.63 0.94 1.65", "Se -1.63 0.94 -1.65", "Se 1.69 0.94 -1.63", "Se 1.69 0.94 1.63", "Se 0.03 -1.93 1.63", "Se 0.03 -1.93 -1.63", "W -1.62 2.85 0.00", "W -3.28 -0.02 0.00", "W 1.69 2.85 0.00", "W -1.62 -2.89 0.00", "W 3.36 0.01 0.00", "W 1.67 -2.92 0.00"]}, {"method": "HSE06", "charge": -2, "stable_for_fermi_levels_eV": [0.65, 1.45], "net_spin_μB": 0, "structure": "One Ti lies on a 6-fold site of W, with 6 Se at 2.51 to 2.52 Å.", "energy_eV": {"HSE06": 7886.892}, "of_which_Kumagai_Oba_correction_eV": 0.644, "nearest_atoms": ["Ti 0.00 0.00 0.00", "Se -1.65 0.95 1.65", "Se 0.00 -1.90 1.65", "Se -1.65 0.95 -1.65", "Se 0.00 -1.90 -1.65", "Se 1.65 0.95 -1.65", "Se 1.65 0.95 1.65", "W -1.66 2.86 0.00", "W 1.65 -2.86 0.00", "W 3.31 0.00 0.00", "W -1.65 -2.86 0.00", "W -3.31 0.00 0.00", "W 1.65 2.86 0.00"]}], "search": {"charges_tried": [-4, -3, -2, -1, 0, 1, 2], "r2SCAN_relaxations_in_the_small_cell": 281, "r2SCAN_relaxations_in_the_main_cell": 13, "HSE06_relaxations": 5}, "host_crystal": {"lattice": "measured (Schutte et al., Journal of Solid State Chemistry, 1987, doi:10.1016/0022-4596(87)90057-0), with the atoms relaxed in r²SCAN", "primitive_cell_Å": ["3.2820 0.0000 0.0000", "-1.6410 2.8423 0.0000", "0.0000 0.0000 12.9600"], "atoms_Å": ["W 0.0000 1.8949 3.2400", "W 1.6410 0.9474 9.7200", "Se 0.0000 1.8949 8.0526", "Se 1.6410 0.9474 4.9074", "Se 1.6410 0.9474 1.5726", "Se 0.0000 1.8949 11.3874"], "static_permittivity_in_r2SCAN_xx_yy_zz": [14.7, 14.7, 6.8], "supercells": {"small": {"atoms": 72, "nearest_image_Å": 11.4}, "main": {"atoms": 120, "nearest_image_Å": 13.1, "matrix": [[0, -4, 0], [1, 0, 1], [-5, -3, 0]], "k_point": [0.23, 0.27, 0.25]}, "large": {"atoms": 240, "nearest_image_Å": 18.3}}}, "notes_on_the_results": {"notes_with_values_in_HSE06_unless_they_name_another_method": ["Ti_W(0) has another spin within 0.1 eV, so its spin is undecided."]}, "run_times": ["search of many r²SCAN relaxations, four at a time, in the small cell, 7 runs (72 atoms): 816 to 2,905 s each on 16 vCPUs (AMD EPYC).", "r²SCAN relaxation, in the main cell, 14 runs: 88 to 676 s each on 8 vCPUs (AMD EPYC).", "HSE06 band edges, in the primitive cell (6 atoms): 15 s on 32 vCPUs (AMD EPYC).", "r²SCAN band edges, in the primitive cell, 2 runs (6 atoms): 6 to 10 s each on 32 vCPUs (AMD EPYC).", "HSE06 relaxation, in the main cell, 6 runs: 8 to 47 s each on one H100.", "r²SCAN relaxation, in the large cell, 5 runs: 6 to 13 s each on one H100."]}